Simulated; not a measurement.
{"formula": "SrBi2Ta2O9", "space_group": "Cmc2_1", "property": "vacancy", "of": {"defect": "O vacancy", "site": ["O", "8b", 0.2502, 0.0203, 0.2955], "charge": 0}, "method": {"name": "r²SCAN supercell, relaxed in a fixed cell", "program": "dft", "known_error": "In 25 pure metals the vacancy's energy was 0.3 eV from the measured one on average and up to 1.1 eV off, and O's in twelve oxides 0.8 eV and up to 1.9; no alloy or metallic compound was checked, and of magnetic compounds only two oxides, whose O vacancies were 0.3 and 0.9 eV too high."}, "notes": ["It is in a supercell of 112 atoms that repeats every 11.1 Å.", "In the compound the chemical potential of O is at most its element's, and wherever it is lower, the vacancy costs less by as much.", "Only the neutral defect was calculated, though in a crystal with a gap a charged one may cost less.", "An element's sites are numbered in the order in which the structure lists them.", "The values leave out spin–orbit coupling."], "values": {"formation_energy_with_its_atom_put_in_its_element_eV": 3.77, "the_same_with_no_atom_moved_eV": 4.18, "element_as": "O₂ molecules", "change_of_net_moment_muB": 0.0}, "structure": {"cell": {"a": 25.135, "b": 5.552, "c": 5.558}, "sites": [["Sr", "4a", 0, 0.2479, 0], ["Bi", "8b", 0.1999, 0.2819, 0.0868], ["Ta", "8b", 0.0833, 0.2521, 0.497], ["O", "4a", 0, 0.2068, 0.4828], ["O", "8b", 0.0675, 0.491, 0.7453], ["O", "8b", 0.0836, 0.0133, 0.2252], ["O", "8b", 0.1567, 0.3169, 0.4772], ["O", "8b", 0.2502, 0.0203, 0.2955]], "relaxed_in": "r²SCAN", "starting_structure": "a measured one from the Crystallography Open Database"}, "ground_state": {"method": "r²SCAN", "program": "dft", "energy_above_hull_meV_per_atom": 0, "magnetic_order": "none"}, "notes_on_the_results": {"notes": ["Of the sites that DFT relaxed, the cheapest is O5.", "Relaxing moves the nearest atoms: 3 Bi by between 0.27 Å inwards and 0.15 Å outwards. The only distance that shortens by 0.4 Å or more, to under 3.6 Å, is Bi–Bi, from 3.75 to 3.26 Å.", "The crystal's gap in r²SCAN is 2.95 eV, and the vacancy leaves 2.0 electrons in it, about 1.3 eV above the valence band.", "A learned potential (PET-OMat) gave DFT its first guesses. It also pushed the atoms around this vacancy to look for other minima, and the lowest that it reached in that way led DFT to the same energy as another starting structure. Also relaxed: O4, 1.32 eV higher (its largest move is Bi's 0.54 Å, its tightest new contact is Bi–Ta at 3.29 Å and its highest filled level lies about 2.0 eV above the valence band); O1, 1.63 eV higher (its largest move is O's 0.34 Å and its highest filled level lies about 3.4 eV above the valence band); O2, 2.85 eV higher (its largest move is O's 0.15 Å and its highest filled level lies about 2.6 eV above the valence band). A further site was relaxed only with that potential, which can't rule out O3.", "The remaining notes are on the crystal's structure and ground state.", "Without spin–orbit coupling, a wide gap in r²SCAN of an oxide of Bi is typically within about 10% of the measured edge of absorption."]}, "run_times": {"this_property": ["The learned potential PET-OMat, relaxations of a supercell with a vacancy (111 atoms, 5 defect positions): 2.4 min on 16 vCPUs (Intel Xeon).", "r²SCAN relaxation in a fixed cell, 8 runs (4 k-points): from 5.3 min (111 atoms, 9 steps) to 28 min (111 atoms, 19 steps) on 16 vCPUs, summing to 89 min.", "r²SCAN single point, 19 runs (111 atoms): from 33 s (4 k-points) to 6.5 min (4 k-points, spin-polarised) on 16 vCPUs, summing to 54 min.", "r²SCAN single point, 2 runs (28 atoms): 31 s (16 k-points) and 69 s (64 k-points) on 4 vCPUs (Intel Xeon).", "Together these used 39 vCPU-hours.", "Its runs, timed or not, include those on the perfect crystal, but not any shared ones behind its element's energy."]}}